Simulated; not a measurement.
{"material": "amorphous Al₃₁Hf₂₈Ta₂₄Y₁₇ oxide", "family": "amorphous high-κ oxides", "design": {"base": "Hf", "second": "Y", "second_percent": 17, "third": "Ta", "third_percent": 24, "fourth": "Al", "fourth_percent": 31, "nitrogen": 0}, "nominal_atomic_percent": {"Al": 10.76, "Hf": 9.72, "O": 65.28, "Ta": 8.33, "Y": 5.9}, "method": "One cell of this glass, which learned potentials quenched from the melt and DFT then relaxed. One cell's values scatter about the glass's. Springs kept the hot anions from pairing. So fast a quench leaves more disorder than a real glass has, and the composition may really crystallise or unmix. VASP then calculated the cells in r²SCAN+rVV10 at one k-point, without spin. A cell counts as relaxed if no force is over 0.15 eV/Å. A learned potential proposes how the ions follow a strain or a field, and directions in which it slides are pinned. That can leave one cell's modulus a fifth too high. The moduli are Voigt's averages, an upper bound. Neighbours are counted within 1.32 times the cation's usual distance to its three nearest anions, and their means are over the cations. The mean bond length averages each kind of bond's median. The formation energy is from the elements' crystals and molecules, whose runs had their own cutoff and k-meshes, with no correction. The electrons' responses are plain r²SCAN's. The spectrum is of independent electrons on a finer mesh, with the empty bands raised by HSE06's shift. Tauc's line is fitted where α is 30,000 to 200,000 per cm, and no gap is given where it ends well below the cells' lowest transitions. The index is at 633 nm, from ε∞ in a finite field, with that spectrum's dispersion.", "check_against_measurements": {"summary": "Against measurements on dense films and bulk glasses of oxides and oxynitrides, this method's mean error, and its root-mean-square error in a change, were: density 1% low and 5% (45 cases); Young's modulus 18% low and 21% (29 cases); index 1% high and 3% (34 cases); dielectric constant κ 3% low and 37% (76 cases); Tauc gap 13% low and 23% (31 cases, and 1 with no value). Over amorphous materials of all sorts, they were 1% high and 2% for 50 bond lengths, and 1% high and 13% for 53 coordination numbers. No formation energy or thermal conductivity was compared.", "properties": {"density": {"bar": "met", "least_change_taken_as_resolved": "12%"}, "Young's modulus": {"bar": "missed, with an error in a change of 21% (23% among films), against a bar of 11% and 64% for predicting no change", "least_change_taken_as_resolved": "26%"}, "refractive index": {"bar": "missed, with an error in a change of 4.1% among films, against a bar of 3.5% and 19% for predicting no change", "least_change_taken_as_resolved": "7%"}, "dielectric constant κ": {"bar": "missed, with an error in a change of 37% (45% among films), against a bar of 15% and 90% for predicting no change", "least_change_taken_as_resolved": "57%"}, "Tauc gap": {"bar": "missed, with an error in a change of 23%, against a bar of 9% and 39% for predicting no change", "least_change_taken_as_resolved": "26%"}, "mean bond length": {"bar": "missed, with an error in a change of 2.7% among films, against a bar of 2% and 22% for predicting no change", "least_change_taken_as_resolved": "4%"}, "mean coordination number": {"bar": "missed, with an error in a change of 13% (15% among films), against a bar of 10% and 69% for predicting no change", "least_change_taken_as_resolved": "17%"}}}, "atoms_in_the_cell": {"Al": 10, "Hf": 10, "O": 64, "Ta": 8, "Y": 6}, "density_g_per_cm3": 7.006, "youngs_modulus_gpa": 138.769, "mean_coordination": 5.853, "mean_bond_length_angstrom": 2.058, "formation_energy_ev_per_atom": -3.432, "bulk_modulus_gpa": 124.375, "shear_modulus_gpa": 52.802, "failures": [], "structure_from_the_learned_potential": {"cubic_cell_side_angstrom": 10.664, "positions_angstrom": {"Al": [[7.322, 8.2, 2.498], [5.339, 3.122, 7.347], [0.645, 3.238, 6.307], [6.234, 6.954, 0.09], [2.404, 6.067, 5.912], [3.053, 2.02, 5.285], [4.632, 4.544, 4.807], [1.924, 8.218, 10.558], [1.638, 4.316, 3.681], [1.974, 10.535, 8.371]], "Hf": [[4.63, 10.507, 2.94], [9.784, 9.877, 9.047], [1.625, 1.57, 1.687], [7.413, 0.619, 1.342], [6.917, 4.256, 10.208], [7.339, 1.206, 8.93], [10.055, 6.909, 4.346], [0.554, 7.273, 7.691], [10.176, 1.162, 4.335], [4.735, 9.81, 9.347]], "O": [[6.953, 2.429, 6.907], [2.374, 5.253, 2.383], [6.08, 7.212, 1.8], [4.855, 4.636, 6.615], [3.771, 6.161, 4.884], [9.025, 4.188, 10.16], [0.587, 4.459, 10.404], [10.545, 5.168, 3.644], [7.433, 4.657, 1.551], [0.908, 3.244, 7.992], [5.759, 0.5, 10.487], [5.298, 3.41, 0.843], [8.186, 3.024, 3.272], [9.489, 7.403, 6.289], [6.02, 3.266, 4.6], [8.701, 8.656, 1.474], [0.968, 0.104, 3.02], [8.39, 10.62, 10.307], [9.902, 5.619, 8.019], [2.673, 10.396, 6.696], [3.545, 8.871, 3.439], [9.192, 0.411, 2.486], [0.01, 2.001, 0.612], [5.232, 4.977, 3.144], [1.198, 7.343, 5.511], [0.562, 0.779, 9.047], [9.761, 2.858, 5.583], [3.092, 7.32, 0.765], [4.256, 1.914, 6.587], [6.911, 7.347, 6.868], [1.45, 4.62, 5.564], [5.866, 9.956, 5.098], [2.539, 6.52, 7.584], [7.799, 6.327, 10.239], [5.796, 0.234, 7.896], [1.325, 1.785, 5.511], [3.399, 0.517, 1.529], [8.139, 4.9, 5.56], [5.74, 8.209, 9.688], [2.768, 9.26, 9.458], [0.78, 2.804, 3.057], [9.932, 6.198, 1.291], [4.551, 8.855, 7.381], [0.606, 9.382, 0.442], [9.579, 7.886, 9.15], [5.822, 2.746, 9.051], [7.581, 2.297, 0.27], [5.958, 1.539, 2.542], [3.375, 0.924, 9.154], [8.998, 2.248, 8.575], [6.433, 9.723, 2.347], [10.25, 10.049, 5.137], [3.26, 3.437, 4.295], [0.71, 9.233, 7.84], [8.189, 0.978, 4.96], [8.239, 7.853, 3.964], [8.42, 10.352, 7.723], [0.383, 8.204, 3.149], [2.721, 2.936, 0.773], [3.628, 0.539, 4.55], [1.059, 6.877, 9.763], [7.048, 4.945, 8.176], [5.249, 5.663, 10.047], [3.545, 3.706, 9.21]], "Ta": [[10.531, 2.789, 9.467], [6.286, 3.517, 2.543], [4.651, 10.494, 6.394], [9.772, 6.084, 10.156], [7.808, 2.839, 5.279], [4.128, 2.333, 10.236], [10.261, 9.469, 2.017], [8.169, 5.957, 7.077]], "Y": [[2.601, 5.17, 0.103], [8.045, 9.382, 5.776], [3.953, 6.82, 2.719], [5.001, 6.607, 7.882], [9.666, 4.032, 1.856], [1.787, 9.487, 4.784]]}}, "structure_relaxed_by_dft": {"cubic_cell_side_angstrom": 10.624, "positions_angstrom": {"Al": [[7.321, 8.163, 2.463], [5.074, 3.177, 7.553], [0.626, 3.223, 6.299], [6.211, 6.932, 0.099], [2.415, 6.016, 5.908], [3.012, 2.024, 5.258], [4.62, 4.503, 4.766], [1.908, 8.166, 10.514], [1.63, 4.32, 3.641], [1.962, 10.487, 8.337]], "Hf": [[4.642, 10.468, 2.952], [9.761, 9.813, 9.065], [1.646, 1.639, 1.667], [7.415, 0.602, 1.372], [6.895, 4.262, 10.251], [7.335, 1.15, 8.743], [10.04, 6.891, 4.335], [0.544, 7.234, 7.647], [10.096, 1.197, 4.329], [4.717, 9.732, 9.273]], "O": [[6.782, 2.469, 6.941], [2.384, 5.154, 2.27], [6.044, 7.214, 1.792], [4.793, 4.633, 6.573], [3.725, 6.123, 4.816], [8.99, 4.162, 10.158], [0.596, 4.471, 10.312], [10.529, 5.159, 3.634], [7.394, 4.772, 1.619], [0.962, 3.198, 7.973], [5.757, 0.539, 10.417], [5.209, 3.384, 0.885], [8.194, 3.032, 3.367], [9.447, 7.382, 6.27], [5.977, 3.212, 4.572], [8.652, 8.719, 1.424], [0.987, 0.124, 2.94], [8.38, 0.116, 10.24], [9.863, 5.571, 7.98], [2.622, 10.329, 6.652], [3.497, 8.839, 3.337], [9.159, 0.43, 2.519], [10.618, 2.003, 0.628], [5.239, 4.936, 3.124], [1.204, 7.305, 5.505], [0.563, 0.779, 9.034], [9.688, 2.834, 5.643], [3.106, 7.26, 0.705], [4.197, 1.9, 6.575], [6.878, 7.362, 6.804], [1.447, 4.587, 5.55], [5.776, 9.926, 5.024], [2.548, 6.471, 7.582], [7.768, 6.298, 10.22], [5.789, 0.189, 7.815], [1.288, 1.771, 5.474], [3.491, 0.668, 1.469], [8.059, 4.874, 5.586], [5.776, 8.174, 9.627], [2.753, 9.206, 9.423], [0.771, 2.805, 3.047], [9.893, 6.209, 1.305], [4.507, 8.813, 7.352], [0.579, 9.322, 0.405], [9.506, 7.833, 9.096], [5.965, 2.693, 9.146], [7.577, 2.469, 0.765], [5.939, 1.488, 2.595], [3.417, 0.855, 9.072], [8.938, 2.301, 8.547], [6.42, 9.676, 2.365], [10.198, 9.982, 5.027], [3.233, 3.416, 4.246], [0.694, 9.195, 7.838], [8.126, 0.966, 5.022], [8.241, 7.825, 3.919], [8.439, 10.297, 7.675], [0.417, 8.154, 3.111], [2.632, 2.887, 0.471], [3.565, 0.539, 4.519], [1.045, 6.853, 9.702], [6.957, 4.998, 8.191], [5.197, 5.635, 10.073], [3.797, 3.531, 8.958]], "Ta": [[10.507, 2.787, 9.439], [6.331, 3.46, 2.54], [4.576, 10.477, 6.346], [9.755, 6.05, 10.133], [7.716, 2.83, 5.359], [4.234, 2.176, 10.25], [10.256, 9.46, 2.027], [8.122, 5.955, 7.081]], "Y": [[2.689, 5.117, 10.61], [7.991, 9.336, 5.731], [3.949, 6.756, 2.664], [5.002, 6.583, 7.837], [9.56, 3.985, 1.855], [1.786, 9.448, 4.711]]}}, "run_times": ["melt and quench on the learned potential PET-MAD-S 1.6 (with VASP's single points, to correct its pressure), 6 runs (98 to 104 atoms): 5,752 to 6,627 s each on 4 vCPUs (AMD EPYC).", "r²SCAN+rVV10 relaxation in VASP, 6 runs (98 to 104 atoms): 399 to 841 s each on 16 vCPUs (AMD EPYC, Intel Xeon).", "r²SCAN response to a field in VASP, 4 runs (98 to 104 atoms): 1,575 to 1,938 s each on 16 vCPUs (AMD EPYC).", "r²SCAN+rVV10 force constants in VASP, 4 runs (98 to 104 atoms): 710 to 1,084 s each on 16 vCPUs (AMD EPYC).", "r²SCAN+rVV10 elastic constants in VASP, 5 runs (98 to 104 atoms): 1,035 to 1,291 s each on 16 vCPUs (AMD EPYC).", "HSE06 levels in VASP, 4 runs (98 to 104 atoms): 269 to 361 s each on 16 vCPUs (AMD EPYC, Intel Xeon).", "r²SCAN optical spectrum in VASP, 4 runs (98 to 104 atoms): 547 to 1,078 s each on 16 vCPUs (AMD EPYC, Intel Xeon).", "r²SCAN+rVV10 elastic constants in VASP, with no result: 1,054 s on 16 vCPUs (AMD EPYC)."]}